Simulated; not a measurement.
{"formula": "CeNi(BO3)2", "space_group": "R-3", "property": "orbital make-up of the electronic states", "method": {"name": "r²SCAN+U (U = 1 eV on Ce and 2.4 eV on Ni), with Löwdin's projections of the states", "program": "dft", "known_error": "We haven't tested it with a U on an f shell, and without a U another choice of orbitals often changes a share by 10 to 60% of itself, and typically moves a centre by 0.1 eV, or by 0.3 for an early metal's d and 0.7 for a metal's p."}, "notes": ["The DFT code projects the states on free atoms' orbitals, made orthogonal by Löwdin's method, and our own script averages over energy, so counts and shares are approximate.", "A shell's centre is the mean energy of the middle 80% of its filled states, over all its element's atoms, and its marks are the means around their 10% and 90% points. Its count includes its share of the bonds, so a formally empty shell has one too.", "What a shell has below the lowest energy that is counted, as in the 2s bands of N, O and F, is left out, so its count can be short.", "Energies are from the valence-band top, and states are counted down to −12 eV. A shell may have gaps between its marks, so its centre is a mean and needn't be a level. Weight in a distant band can pull a mark far out, and the centre too.", "The U lowers the filled states of the shell that it acts on and raises the empty ones, so these figures depend on its size.", "The shares of the highest filled and the lowest empty state are means over any states that are degenerate with them. Those within 0.3 eV can differ, since a flatter band nearby can outweigh that state.", "The rest of the states lies in shells that aren't named, such as most elements' outer s, or in no orbital, as between the atoms. Most metals' empty p shells aren't projected on, so their neighbours' counts and shares take in part of that weight.", "The d shell of Ce is wide enough to take in part of the neighbours' states, so its weight in the filled states can be too high.", "These states are calculated without spin–orbit coupling, which would split Ce 4f.", "The remaining notes are on the crystal's structure and ground state.", "In our tests on oxides of divalent Mn or Ni, the gap in r²SCAN with a U was mostly too narrow, by up to 1.8 eV.", "r²SCAN+U can choose the wrong magnetic order, or give one to a crystal that really has none."], "structure": {"cell": {"a": 4.828, "c": 15.783}, "sites": [["Ce", "3a", 0, 0, 0], ["Ni", "3b", 0, 0, 0.5], ["B", "6c", 0, 0, 0.2421], ["O", "18f", 0.0213, 0.2949, 0.2451]], "relaxed_in": "r²SCAN+U (U = 1 eV on Ce and 2.4 eV on Ni)", "starting_structure": "a calculated one from the Alexandria database"}, "values": {"filled_shells": {"Ce 5d": {"electrons_per_atom": 1.3, "centre_eV": -3.69, "lower_mark_eV": -6.1, "upper_mark_eV": -1.1}, "Ce 4f": {"electrons_per_atom": 0.8, "centre_eV": -1.53, "lower_mark_eV": -4.1, "upper_mark_eV": -0.2}, "Ni 3d": {"electrons_per_atom": 8.2, "centre_eV": -2.12, "lower_mark_eV": -4.9, "upper_mark_eV": -0.5}, "B 2p": {"electrons_per_atom": 1.0, "centre_eV": -4.59, "lower_mark_eV": -5.7, "upper_mark_eV": -2.4}, "O 2p": {"electrons_per_atom": 4.9, "centre_eV": -2.96, "lower_mark_eV": -5.9, "upper_mark_eV": -0.7}}, "shares_within_0.3_eV_of_the_valence_band_top_percent": {"O 2p": 68, "Ni 3d": 21, "Ce 4f": 7, "Ce 5d": 2, "the rest": 3}, "shares_within_0.3_eV_of_the_conduction_band_bottom_percent": {"Ce 4f": 97, "O 2p": 2}, "shares_of_the_highest_filled_state_percent": {"O 2p": 65, "Ni 3d": 17, "Ce 4f": 15, "the rest": 2}, "shares_of_the_lowest_empty_state_percent": {"Ce 4f": 99}}, "ground_state": {"method": "r²SCAN+U", "program": "dft", "energy_above_hull_meV_per_atom": 28, "magnetic_order": "antiferromagnetic"}, "run_times": {"this_property": ["r²SCAN+U single point with density of states (20 atoms, 100 k-points, 960-point k-mesh for the density of states, spin-polarised): 4.0 min on 16 vCPUs (Intel Xeon)."]}}